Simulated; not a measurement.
{"formula": "Er3NiAl3Ge2", "space_group": "P-62m", "property": "Bader charges", "method": {"name": "r²SCAN, with Bader's analysis of the density", "program": "our DFT code", "known_error": "In our tests on ten compounds of lanthanides with 4f in the core, our DFT code's charge on the lanthanide was 0.03 to 0.08 e higher than VASP's, and no other element's differed by more."}, "notes": ["A Bader charge is not an oxidation state: in a salt it's usually smaller, and in an alloy it also counts how the atoms share the space.", "Our own script averages the atoms' charges, and gives any maximum of the density on a bond between two like atoms of a non-metal or metalloid to those atoms.", "Electrons between the atoms, as in an electride, count as an atom's unless the density has a maximum there.", "The remaining notes are on the crystal's structure and ground state.", "Er is calculated as trivalent, with its 4f electrons held in the core, so their moment and levels are left out. Its PAW file is pslibrary's, regenerated with an added f projector that was set by agreement with VASP."], "values": {"mean_charges_e": {"Er": 1.47, "Ni": -2.39, "Al": 0.79, "Ge": -2.18}, "mean_basin_volumes_Å3": {"Er": 16.1, "Ni": 23.6, "Al": 13.2, "Ge": 28.2}}, "structure": {"cell": {"a": 6.851, "c": 4.128}, "sites": [["Er", "3f", 0.4034, 0, 0], ["Ni", "1a", 0, 0, 0], ["Al", "3g", 0.7718, 0, 0.5], ["Ge", "2d", "1/3", "2/3", 0.5]], "relaxed_in": "r²SCAN", "starting_structure": "a measured one from the Crystallography Open Database"}, "ground_state": {"method": "r²SCAN", "program": "our DFT code", "energy_above_hull_meV_per_atom": 0, "magnetic_order_without_4f_moments": "none"}, "run_times": {"this_property": ["Our DFT code, r²SCAN single point with Bader charges (9 atoms, 768 k-points): 51 s on 4 vCPUs (AMD EPYC)."]}}